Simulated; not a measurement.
{"formula": "La7OsBr12", "space_group": "R-3", "property": "magnetic ground state among collinear orders", "method": {"name": "r²SCAN+rVV10", "program": "dft", "known_error": "On insulators without a U in our tests, it told rightly whether a magnet has a net moment or is an antiferromagnet in 124 of 135, missed measured ordered moments by 0.4 μB on average, and gave an order to 9 of 22 that really have none. Its competing phases and elements may have used any of our builds. Put on one zero, their energies agreed within 0.13 meV per atom in nine of ten, but about one magnetic run in fifty ended in another state."}, "notes": ["The moments are spins alone, and a site's is that within a sphere whose radius is about 0.4 of its atom's shortest bond.", "A label such as La1 counts that element's sites, in the structure's order.", "The values with spin–orbit coupling rest on a further run, with no atom moved and the spins started along c. All the others leave it out."], "caution": "Some of these results are doubtful; see the notes after them.", "structure": {"cell": {"a": 15.41, "c": 10.306}, "sites": [["La", "3a", 0, 0, 0], ["La", "18f", 0.0427, 0.1656, 0.3406], ["Os", "3b", 0, 0, 0.5], ["Br", "18f", 0.0247, 0.5873, 0.1624], ["Br", "18f", 0.0488, 0.1862, 0.8467]], "relaxed_in": "r²SCAN+rVV10", "starting_structure": "a calculated one from the Alexandria database"}, "values": {"magnetic_order": "ferromagnetic", "kind_of_order_is_decided_in_this_method": false, "net_moment_μB_per_formula_unit": 1.0, "magnetisation_T": 0.017, "site_moments_μB": {"La1": 0.17, "La2": 0.03}, "with_spin_orbit": {"sizes_of_spin_moments_μB": {"La": {"from": 0.02, "to": 0.17}}, "net_spin_moment_μB_per_formula_unit": 1.01}, "without_it_on_the_same_k_points": {"sizes_of_spin_moments_μB": {"La": {"from": 0.02, "to": 0.17}}, "net_spin_moment_μB_per_formula_unit": 1.0}}, "ground_state": {"method": "r²SCAN+rVV10", "program": "dft", "energy_above_hull_meV_per_atom": 25}, "notes_on_the_results": {"notes": ["The magnetic order is undecided, since the orders that were compared may have ended in different structures or states. The values are for the one that ends lowest.", "This is the lowest state found from 15 collinear starts. With the two compared states relaxed and with the full k-points, the best other state, in which the share of La1–La1 pairs that are opposed is half at 9.48 Å, lies 55 meV per magnetic atom higher. Most of the moment lies outside the spheres of the atoms that count as magnetic, so these energies aren't couplings between those atoms' spins. The atoms that count as magnetic here are 1/7 of the La.", "Parallel spins gain 84 meV per magnetic atom on leaving the crystal's symmetry, under which the electrons share a degenerate level's orbitals equally. That comes from filling some of those orbitals rather than others, together with the distortion, and mostly from the filling if the atoms hardly move.", "A distortion to a lower symmetry strains the crystal by up to 1.1% and shifts atoms by up to 0.08 Å, which is averaged out in the structure that is given.", "The spins lie far apart for so large a coupling. So the final difference probably comes from a distortion or a state that only one of the orders reached.", "In r²SCAN+rVV10, a gap as narrow as this crystal's is often half the real one, or less."]}}